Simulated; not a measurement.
{"formula": "Sc2Rh3Zn", "space_group": "P-3m1", "property": "relaxed structure and formation energy", "method": {"name": "r²SCAN", "program": "dft", "known_error": "On alloys and other crystals with few anions or none in our tests, it missed measured formation enthalpies by 0.05 eV per atom and volumes by 1.5% on average. Its competing phases and elements may have used any of our builds. Put on one zero, their energies agreed within 0.13 meV per atom in nine of ten, but about one magnetic run in fifty ended in another state."}, "notes": ["A learned potential took the relaxation's first steps, and DFT finished it. No distortion of lower symmetry was looked for, except any that an order of spins or orbitals brings, so the crystal may be unstable against one.", "The hull is built from a list of measured and predicted phases of these elements, in the same method. Most of those were relaxed by a learned potential and then loosely by DFT, which in a few left the potential's cell as it was.", "In our tests the cohesive energies of 22 transition metals missed by 0.4 eV per atom on average, and a compound carries its elements' errors in proportion.", "The states at the Fermi level are averaged over about 0.1 eV.", "A label such as Rh1 counts that element's sites, in the structure's order.", "The formation energy is relative to hcp Sc (ferromagnetic in r²SCAN, unlike the real metal; the moments lower that metal by about 40 meV per Sc atom), fcc Rh and hcp Zn.", "Our list of phases has no other structure of this formula, so none was compared."], "structure": {"cell": {"a": 4.444, "c": 5.365}, "sites": [["Sc", "2d", "1/3", "2/3", 0.1856], ["Rh", "1a", 0, 0, 0], ["Rh", "2d", "1/3", "2/3", 0.6728], ["Zn", "1b", 0, 0, 0.5]], "relaxed_in": "r²SCAN", "before_relaxation": {"source": "a calculated one from the Alexandria database", "space_group": "P-3m1", "cell": {"a": 4.486, "c": 5.398}, "sites": [["Sc", "2d", "1/3", "2/3", 0.1851], ["Rh", "1a", 0, 0, 0], ["Rh", "2d", "1/3", "2/3", 0.6734], ["Zn", "1b", 0, 0, 0.5]]}}, "values": {"formation_energy_eV_per_atom": -0.936, "energy_above_hull_meV_per_atom": 0, "cohesive_energy_eV_per_atom": 5.24, "band_gap_eV": 0.0, "states_at_fermi_level_per_eV_per_atom": 0.23, "unenhanced_sommerfeld_coefficient_mJ_per_K2_per_mol_of_atoms": 0.55, "density_g_per_cm3": 8.4, "volume_Å3_per_atom": 15.29, "magnetic_order": "none", "dimensions_of_bonding": 3, "is_polar": false, "nearest_neighbours_Å": {"Sc–Rh": 2.61, "Rh–Zn": 2.68}, "neighbours": {"Sc": "8 Rh (1 at 2.61, 3 at 2.68 and 4 at 2.75 Å), 3 Zn at 3.07 Å and 3 Sc at 3.25 Å", "Rh1": "2 Zn at 2.68 Å, 6 Sc at 2.75 Å and 6 Rh at 3.11 Å", "Rh2": "5 Sc (1 at 2.61, 3 at 2.68 and 1 at 2.75 Å), 3 Zn at 2.73 Å and 6 Rh (3 at 3.11 and 3 at 3.17 Å)", "Zn": "8 Rh (2 at 2.68 and 6 at 2.73 Å) and 6 Sc at 3.07 Å"}, "lowest_mixture_of_other_formulas": [{"formula": "Sc3Rh4Zn", "space_group": "R-3m", "share_of_atoms": 0.667, "formation_energy_eV_per_atom": -0.966, "structure_is_from": "Alexandria"}, {"formula": "ScRh2Zn", "space_group": "P4/mmm", "share_of_atoms": 0.333, "formation_energy_eV_per_atom": -0.83, "structure_is_from": "OQMD"}], "energy_above_that_mixture_meV_per_atom": -16}, "notes_on_the_results": {"notes": ["The relaxed crystal is itself among the listed phases, one from Alexandria.", "No lower state came from starting with parallel spins."]}, "run_times": {"relaxation_and_ground_state": ["The learned potential PET-MAD, first guess at the structure, which DFT may not use (6 atoms): 12 s on 4 vCPUs (AMD EPYC).", "r²SCAN single point, 5 runs (6 atoms): from 6 s (448 k-points, light settings) to 14 s (972 k-points) on 4 vCPUs (AMD EPYC), summing to 50 s.", "r²SCAN relaxation (6 atoms, 525 k-points, 5 steps): 12 s on 4 vCPUs (AMD EPYC).", "r²SCAN single point with band energies (6 atoms, 486 k-points, bands at 231 k-points): 11 s on 4 vCPUs (AMD EPYC).", "Together these used 5.7 vCPU-minutes."]}}